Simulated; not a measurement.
{"formula": "Sc13Os3Br16", "space_group": "Pnnm", "property": "magnetic ground state among collinear orders", "method": {"name": "r²SCAN+rVV10", "program": "dft", "known_error": "On oxides and halides that come out as metals without a U in our tests, it told rightly whether a magnet has a net moment or is an antiferromagnet in 25 of 44, and gave moments to 32 of 38 that have no magnetic order. Its competing phases and elements may have used any of our builds. Put on one zero, their energies agreed within 0.13 meV per atom in nine of ten, but about one magnetic run in fifty ended in another state."}, "notes": ["The moments are spins alone, and a site's is that within a sphere whose radius is about 0.4 of its atom's shortest bond.", "A label such as Sc1 counts that element's sites, in the structure's order.", "The values with spin–orbit coupling rest on a further run, with no atom moved and the spins started along c. All the others leave it out.", "Without a U, r²SCAN+rVV10 can turn an insulating oxide or halide with moments into a metal.", "r²SCAN+rVV10 can give a metal moments that are too large, or that the real one lacks, and can choose the wrong order."], "caution": "Some of these results are doubtful; see the notes after them.", "structure": {"cell": {"a": 10.551, "b": 18.755, "c": 8.947}, "sites": [["Sc", "2a", 0, 0, 0], ["Sc", "4g", 0.0536, 0.3813, 0], ["Sc", "4g", 0.2085, 0.5302, 0], ["Sc", "8h", 0.1071, 0.6046, 0.3209], ["Sc", "8h", 0.1811, 0.4389, 0.3185], ["Os", "2d", 0, 0.5, 0.5], ["Os", "4f", 0, 0.5, 0.1618], ["Br", "4g", 0.1305, 0.877, 0], ["Br", "4g", 0.1908, 0.6751, 0], ["Br", "4g", 0.2826, 0.2003, 0], ["Br", "4g", 0.3183, 0.3986, 0], ["Br", "8h", 0.0898, 0.3024, 0.2657], ["Br", "8h", 0.1397, 0.0532, 0.2322]], "relaxed_in": "r²SCAN+rVV10", "starting_structure": "a calculated one from the Materials Project"}, "values": {"magnetic_order": "ferrimagnetic", "kind_of_order_is_decided_in_this_method": false, "net_moment_μB_per_formula_unit": 1.0, "magnetisation_T": 0.013, "site_moments_μB": {"Sc1": -0.39, "Sc2": 0.12, "Sc3": 0.04, "Sc4": 0.05, "Sc5": 0.07, "Os1": -0.04, "Os2": -0.05}, "spin_polarisation_at_fermi_level_percent": -100, "whole_band_gap_of_the_insulating_spin_eV": 0.78, "with_spin_orbit": {"sizes_of_spin_moments_μB": {"Sc": {"from": 0.05, "to": 0.42}}, "net_spin_moment_μB_per_formula_unit": 0.93}, "without_it_on_the_same_k_points": {"sizes_of_spin_moments_μB": {"Sc": {"from": 0.03, "to": 0.41}}, "net_spin_moment_μB_per_formula_unit": 1.0}, "list_of_orders": [{"order": "parallel spins on Sc1", "energy_meV_per_magnetic_atom": 0}, {"order": "spins opposed in none of the Sc1–Sc1 pairs at 8.95 Å, none at 10.55 Å and all at 11.65 Å", "energy_meV_per_magnetic_atom": 1.4}, {"order": "spins opposed in all of the Sc1–Sc1 pairs at 8.95 Å, none at 10.55 Å and half at 11.65 Å", "energy_meV_per_magnetic_atom": 9.9}, {"order": "spins opposed in none of the Sc1–Sc1 pairs at 8.95 Å, all at 10.55 Å and half at 11.65 Å", "energy_meV_per_magnetic_atom": 29}]}, "ground_state": {"method": "r²SCAN+rVV10", "program": "dft", "energy_above_hull_meV_per_atom": 34}, "notes_on_the_results": {"notes": ["By their coarse meshes of k-points, the list's energies can be several meV off.", "The polarisation is averaged over about 0.1 eV, and is negative since it favours the minority spin.", "The magnetic order is undecided, since the lowest states are too close to rank with confidence. One of them has opposed spins and no net moment, and the values are for another. The largest moments, on Sc, are outweighed by an opposed spin that is spread over the other atoms and between them.", "This is the lowest state found from 12 collinear starts. The list's distances and energies, per magnetic atom, are from rougher runs with fewer k-points, on the structure relaxed from parallel spins. An order that turns over less often, as with two layers up and two down, or unevenly, as with one spin in four, lies closer to parallel spins, at 0 meV per magnetic atom in the rougher runs, but isn't counted as the best other state. The list leaves out further states, from +7.1 up. The atoms that count as magnetic here are 8% of the Sc.", "It is a half-metal, with its gap in the majority spin."]}}